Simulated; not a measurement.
{"formula": "MnAuSb", "space_group": "F-43m", "property": "Bader charges", "method": {"name": "r²SCAN, with Bader's analysis of the density", "program": "our DFT code", "known_error": "In our tests on over 100 crystals, our DFT code's and VASP's mean charges of an element differed by 0.01 e in the median, and by about 0.3 e at most, in perchlorates, where our DFT code's match a calculation with all the electrons."}, "notes": ["A Bader charge is not an oxidation state: in a salt it's usually smaller, and in an alloy it also counts how the atoms share the space.", "Our own script averages the atoms' charges, and gives any maximum of the density on a bond between two like atoms of a non-metal or metalloid to those atoms.", "Electrons between the atoms, as in an electride, count as an atom's unless the density has a maximum there.", "The values leave out spin–orbit coupling.", "The remaining notes are on the crystal's structure and ground state.", "r²SCAN can give a metal moments that are too large, or that the real one lacks, and can choose the wrong order.", "r²SCAN's large moments on Mn made several metals' volumes over 5% too large in our tests."], "caution": "The crystal's structure or ground state is in some doubt; see the notes after the results.", "structure": {"cell": {"a": 6.415}, "sites": [["Mn", "4a", 0, 0, 0], ["Au", "4c", 0.25, 0.25, 0.25], ["Sb", "4b", 0.5, 0.5, 0.5]], "relaxed_in": "r²SCAN", "starting_structure": "a measured one from the Crystallography Open Database"}, "values": {"mean_charges_e": {"Mn": 0.99, "Au": -1.05, "Sb": 0.06}, "mean_basin_volumes_Å3": {"Mn": 14.2, "Au": 24.8, "Sb": 26.9}}, "ground_state": {"method": "r²SCAN", "program": "our DFT code", "energy_above_hull_meV_per_atom": 35, "magnetic_order": "antiferromagnetic"}, "notes_on_the_results": {"notes": ["The remaining notes are on the crystal's structure and ground state.", "In its magnetic order, a distortion strains the crystal by up to 0.9%, which is averaged out in the structure that is given."]}, "run_times": {"this_property": ["Our DFT code, r²SCAN single point with Bader charges (12 atoms, 864 k-points, spin-polarised): 57 s on 16 vCPUs (AMD EPYC)."]}}